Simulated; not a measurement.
{"formula": "Zr3MnRu4", "space_group": "P4/mmm", "property": "Mössbauer parameters", "of": {"nucleus": "99Ru"}, "method": {"name": "r²SCAN", "program": "dft", "known_error": "In our tests its isomer shifts missed 11 measured ones by 0.06 mm/s on average, of a range of 1.9."}, "notes": ["The parameters are for atoms at rest. Velocities are for the γ ray of 89.4 keV. The coupling is eQVzz, for the excited level's tabulated quadrupole moment Q of +231 mb (Stone, IAEA, INDC(NDS)-0833, 2021). A site's number counts its element's sites in the structure's order.", "The hyperfine field rests on the calculated magnetic order, leaves out its orbital and dipolar parts, which can be as large, and isn't given as a value. In our tests on two oxides, with parallel spins, it was 0.9 and 2.9 times the measured one.", "The isomer shift is against Ru metal, from the density at the nucleus by a straight line that is fitted to the measured shifts of 11 sites. Four of those are complex ions, which we calculated in salts of our own choice. We haven't compared this nucleus's calculated couplings with measured ones.", "The gradients are those of the magnetic state, whose order, uneven filling of the orbitals or slight distortion can give a site a gradient or an asymmetry that the structure's symmetry forbids.", "The remaining notes are on the crystal's structure and ground state.", "A non-collinear magnetic order, of which none was calculated, may be lower.", "r²SCAN can give a metal moments that are too large, or that the real one lacks, and can choose the wrong order."], "values": {"sites": {"Ru1": {"isomer_shift_mm_per_s": -0.04, "quadrupole_coupling_mm_per_s": 0.06, "Vzz_1e21_V_per_m2": 0.75, "asymmetry": 0.04, "Vzz_axis": "along c", "contact_hyperfine_field_T": null}, "Ru2": {"isomer_shift_mm_per_s": -0.18, "quadrupole_coupling_mm_per_s": -0.25, "Vzz_1e21_V_per_m2": -3.19, "asymmetry": 0.07, "Vzz_axis": "towards a neighbouring Ru", "contact_hyperfine_field_T": null}}, "mean_isomer_shift_mm_per_s": -0.11}, "structure": {"cell": {"a": 3.234, "c": 12.61}, "sites": [["Zr", "1a", 0, 0, 0], ["Zr", "2g", 0, 0, 0.2624], ["Mn", "1b", 0, 0, 0.5], ["Ru", "2h", 0.5, 0.5, 0.1281], ["Ru", "2h", 0.5, 0.5, 0.3844]], "relaxed_in": "r²SCAN", "starting_structure": "a calculated one from the Alexandria database"}, "ground_state": {"method": "r²SCAN", "program": "dft", "energy_above_hull_meV_per_atom": 27, "magnetic_order": "antiferromagnetic"}, "notes_on_the_results": {"notes": ["At Ru1, a coarser mesh of k-points changes the quadrupole coupling by 0.01 mm/s.", "At Ru1 the calculation gives a contact hyperfine field of size 1.3 T.", "At Ru2 the calculation gives a contact hyperfine field of size 7.6 T.", "By Löwdin's projections, Ru1's d orbitals hold 7.44 electrons, and dxy + dx²−y² − (dxz + dyz)/2 − dz² is +0.01, with z along the axis of Vzz; Ru2's d orbitals hold 7.52 electrons, and dxy + dx²−y² − (dxz + dyz)/2 − dz² is −0.07, with z along the axis of Vzz. These counts move charge from anions to cations, so they compare only between sites with like neighbours, and to about 0.03 electron. A positive imbalance makes Vzz more positive, but uneven p orbitals, which aren't counted, often outweigh it."]}, "run_times": {"this_property": ["r²SCAN single point with electric field gradients, 2 runs (32 atoms, spin-polarised): 67 s (120 k-points) and 87 s (192 k-points) on 16 vCPUs (AMD EPYC).", "r²SCAN single point (32 atoms, 168 k-points, spin-polarised): 93 s on 16 vCPUs (AMD EPYC).", "Together these used 66 vCPU-minutes."]}}